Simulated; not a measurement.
{"formula": "C4H8Cd3N6O10S2", "space_group": "P2_1/c", "property": "refractive index and optical absorption", "method": {"name": "r²SCAN+rVV10 by independent particles, moved to HSE06's gap, without excitons, local fields, phonons or spin–orbit coupling", "program": "dft", "known_error": "In our tests on 54 crystals with direct gaps over 1.2 eV, it missed the refractive index measured below the gap by 3% on average, while Abbe numbers were about a quarter too high, and absorption near the edge was often only half the measured."}, "notes": ["Local fields, which are strong in a molecule or a molecular ion, would lower the index most along its bonds, and can halve the birefringence, though they hardly changed a carbonate's.", "The remaining notes are on the crystal's structure and ground state.", "The gap in r²SCAN+rVV10 is typically 20 to 30% too narrow, by our tests."], "values": {"refractive_index_at_long_wavelengths": 1.65, "electronic_permittivity": 2.73, "refractive_index_at_589_nm": 1.67, "refractive_index_at_589_nm_by_polarisation": {"along b": 1.58, "perpendicular to the bc plane": 1.69, "along c": 1.73}, "birefringence_at_long_wavelengths": 0.145, "birefringence_at_589_nm": 0.154, "abbe_number": 53, "onset_of_direct_absorption_at_1_per_μm_eV": 6.61, "onset_above_band_gap_eV": 0.64, "onset_of_direct_absorption_at_10_per_μm_eV": 6.83, "direct_absorption_at_589_nm_per_μm": 0, "efficiency_of_an_ideal_solar_cell_0.5_μm_thick_by_direct_absorption_percent": 0.0}, "structure": {"cell": {"a": 9.725, "b": 6.344, "c": 12.956, "beta": 110.2}, "sites": [["Cd", "2a", 0, 0, 0], ["Cd", "4e", 0.3541, 0.2513, 0.6986], ["C", "4e", 0.1705, 0.2023, 0.8523], ["C", "4e", 0.3892, 0.2475, 0.9587], ["O", "4e", 0.0791, 0.693, 0.9371], ["O", "4e", 0.1615, 0.5597, 0.6758], ["O", "4e", 0.2505, 0.5891, 0.1572], ["O", "4e", 0.284, 0.7315, 0.339], ["O", "4e", 0.4189, 0.6196, 0.7298], ["N", "4e", 0.1686, 0.1826, 0.953], ["N", "4e", 0.3058, 0.2435, 0.8519], ["N", "4e", 0.31, 0.2113, 0.0219], ["H", "4e", 0.0749, 0.1841, 0.7793], ["H", "4e", 0.1327, 0.6202, 1.0055], ["H", "4e", 0.1513, 0.7169, 0.9008], ["H", "4e", 0.5062, 0.2257, 0.4909], ["S", "4e", 0.2766, 0.7198, 0.7272]], "relaxed_in": "r²SCAN+rVV10", "starting_structure": "a measured one from the Crystallography Open Database"}, "ground_state": {"method": "r²SCAN+rVV10", "program": "dft", "energy_above_hull_meV_per_atom": 163, "magnetic_order": "none"}, "notes_on_the_results": {"notes": ["Every transition is moved up by 1.12 eV, which makes the least direct gap 6.06 eV, as in HSE06. The band gap in HSE06 is 5.97 eV, and without phonons nothing is absorbed between the two.", "The transition across r²SCAN+rVV10's least direct gap, at Γ, is forbidden or nearly so: its Kane energy 2|p|²/m is under 0.01 eV. The first transition at that point whose mean Kane energy is 1 eV or more lies 0.93 eV higher.", "Direct absorption that is under 1 per μm, but can still matter in a thick piece, begins at the least direct gap of 6.06 eV.", "Some polarisation reaches 1 per μm at 6.44 eV, and at 6.78 eV all of them do, a spread of 0.34 eV. The first polarisation lies at 31° from c and the last at 51° from a, 89° apart.", "Up to 13 eV, the mean ε₂, smoothed by 0.1 eV, has peaks of 3.0 at 7.9 eV, 2.5 at 8.6 eV and 2.2 at 11.8 eV.", "The onsets share the error of HSE06's gap. In our tests on crystals other than halides to which it gave 4 to 6 eV, HSE06 missed 14 measured band gaps by 0.4 eV on average, nearly always too narrow, and 28 edges of absorption by as much, either way."]}, "run_times": {"this_property": ["HSE06 single point with band energies (66 atoms, 9 k-points, bands at 7 k-points): 58 s on 16 vCPUs (AMD EPYC).", "r²SCAN+rVV10 single point with independent-particle optics (66 atoms, 32 k-points, 16-point k-mesh for the optics, 358 bands, k·p interpolation between the k-points): 66 s on 16 vCPUs (AMD EPYC).", "r²SCAN+rVV10 single point with independent-particle optics (66 atoms, 32 k-points, 1 k-point for the optics, 113 empty bands): 52 s on 16 vCPUs (AMD EPYC).", "Together these used 47 vCPU-minutes."]}}